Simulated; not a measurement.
{"formula": "TaAu3", "space_group": "Pmmn", "property": "electric field gradients and quadrupole couplings", "method": {"name": "r²SCAN", "program": "dft", "known_error": "These runs use's own PAW data, which differ from the ground state's."}, "notes": ["The gradients are for atoms at rest. Vzz is the tensor's principal value of largest size. A coupling is the size of eQVzz/h, for the isotope's tabulated quadrupole moment Q (Stone, IAEA, INDC(NDS)-0833, 2021). A site's number counts its element's sites in the structure's order.", "Spin–orbit coupling is left out, which can move the gradients at and beside Ta and Au. In our tests it moved some heavy elements' by next to nothing, and Bi's in Bi₂Se₃ by over half."], "caution": "Some of these results are doubtful; see the notes after them.", "values": {"sites": {"Ta": {"Vzz_1e21_V_per_m2": -4.82, "asymmetry": 0.12, "isotope": "181Ta", "quadrupole_coupling_size_MHz": 369, "highest_NQR_line_MHz": 79.0}, "Au1": {"Vzz_1e21_V_per_m2": -16.8, "asymmetry": 0.23, "Vzz_axis": "along b (towards a neighbouring Ta)", "isotope": "197Au", "quadrupole_coupling_size_MHz": 222, "highest_NQR_line_MHz": 112}, "Au2": {"Vzz_1e21_V_per_m2": -4.57, "asymmetry": 0.94, "Vzz_axis": "along a", "isotope": "197Au", "quadrupole_coupling_size_MHz": 60.5, "highest_NQR_line_MHz": 34.4}}}, "structure": {"origin_choice": 2, "cell": {"a": 4.719, "b": 6.083, "c": 4.804}, "sites": [["Ta", "2a", 0.25, 0.25, 0.1756], ["Au", "2b", 0.25, 0.75, 0.1521], ["Au", "4e", 0.25, 0.0017, 0.6696]], "relaxed_in": "r²SCAN", "starting_structure": "a calculated one from the Alexandria database"}, "ground_state": {"method": "r²SCAN", "program": "dft", "energy_above_hull_meV_per_atom": 60, "magnetic_order": "none"}, "notes_on_the_results": {"notes": ["By Löwdin's projections in the DFT code, Au1's d orbitals hold 9.59 electrons, and dxy + dx²−y² − (dxz + dyz)/2 − dz² is −0.03, with z along the axis of Vzz; Au2's d orbitals hold 9.58 electrons, and dxy + dx²−y² − (dxz + dyz)/2 − dz² is 0.00, with z along the axis of Vzz. These counts move charge from anions to cations, so they compare only between sites with like neighbours, and to about 0.03 electron. A positive imbalance makes Vzz more positive, but uneven p orbitals, which aren't counted, often outweigh it.", "The gradient at Au1 and Au2 is less sure than the known error says. Those of linear gold(I) were 11 to 38% too small, and those of square-planar gold(III) up to 1.9 mm/s off, most of all where the measured one is near zero.", "At Ta, a coarser mesh of k-points may change the gradient by up to a quarter, or by 0.04 × 10²¹ V/m² where it is small.", "Where the asymmetry is near 1, Vzz's sign and axis say little.", "The remaining notes are on the crystal's structure and ground state.", "Another structure of this formula, one from Alexandria in space group P4/mmm, lies 58 meV per atom below the crystal."]}, "run_times": {"this_property": ["r²SCAN single point with electric field gradients (8 atoms, 2,860 k-points): 70 s on 4 vCPUs (Intel Xeon).", "r²SCAN single point with electric field gradients on a coarser k-mesh as a check (8 atoms, 1,386 k-points): 2.0 min on 4 vCPUs (Intel Xeon).", "r²SCAN single point (8 atoms, 630 k-points): 51 s on 4 vCPUs (Intel Xeon).", "Together these used 16 vCPU-minutes."]}}